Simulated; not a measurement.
{"formula": "K3LiIrO4", "space_group": "C2/c", "property": "magnetic ground state among collinear orders", "method": {"name": "r²SCAN", "program": "dft", "known_error": "On insulators without a U in our tests, it told rightly whether a magnet has a net moment or is an antiferromagnet in 124 of 135, missed measured ordered moments by 0.4 μB on average, and gave an order to 9 of 22 that really have none. Its competing phases and elements may have used one too. Put on one zero, their energies agreed within 0.13 meV per atom in nine of ten, but about one magnetic run in fifty ended in another state."}, "notes": ["The moments are spins alone, and a site's is that within a sphere whose radius is about 0.4 of its atom's shortest bond. That holds only a third to three quarters of a 4d or 5d ion's spin.", "A label such as O1 counts that element's sites, in the structure's order.", "The values with spin–orbit coupling rest on a further run, with no atom moved and the spins started along c. All the others leave it out.", "With spin–orbit coupling a gap in r²SCAN is usually too narrow, so it needn't be nearer the real one than the gap without.", "The magnetic orders were compared without spin–orbit coupling, which is strong on Ir, and can change which is lowest."], "caution": "Some of these results are doubtful; see the notes after them.", "structure": {"cell": {"a": 10.671, "b": 9.657, "c": 5.876, "beta": 104.23}, "sites": [["K", "4e", 0, 0.0953, 0.25], ["K", "8f", 0.1545, 0.4111, 0.4751], ["Li", "4e", 0, 0.7691, 0.25], ["Ir", "4c", 0.25, 0.25, 0], ["O", "8f", 0.0886, 0.3237, 0.0296], ["O", "8f", 0.1575, 0.1381, 0.7436]], "relaxed_in": "r²SCAN", "starting_structure": "a calculated one from the Materials Project"}, "values": {"magnetic_order": "antiferromagnetic", "kind_of_order_is_decided_in_this_method": true, "net_moment_μB_per_formula_unit": 0.0, "site_moments_μB": {"Ir": [1.18, -1.18], "O1": [0.27, -0.27], "O2": [0.28, -0.28]}, "with_spin_orbit": {"sizes_of_spin_moments_μB": {"Ir": 1.13, "O": 0.26}}, "without_it_on_the_same_k_points": {"sizes_of_spin_moments_μB": {"Ir": 1.18, "O": 0.27}}, "list_of_orders": [{"order": "the ground state's order (spins opposed in all of the Ir–Ir pairs at 5.42 Å, none at 5.65 Å and all at 7.20 Å)", "energy_meV_per_magnetic_atom": -4.8}, {"order": "spins opposed in all of the Ir–Ir pairs at 5.42 Å, all at 5.65 Å and none at 7.20 Å", "energy_meV_per_magnetic_atom": -3.9}, {"order": "spins opposed in all of the Ir–Ir pairs at 5.42 Å, half at 5.65 Å and half at 7.20 Å", "energy_meV_per_magnetic_atom": -3.4}, {"order": "spins opposed in half of the Ir–Ir pairs at 5.42 Å, half at 5.65 Å and all at 7.20 Å", "energy_meV_per_magnetic_atom": -1.9}, {"order": "parallel spins", "energy_meV_per_magnetic_atom": 0}]}, "ground_state": {"method": "r²SCAN", "program": "dft", "energy_above_hull_meV_per_atom": 0}, "notes_on_the_results": {"notes": ["By their coarse meshes of k-points, the list's energies can be several meV off.", "Spins are opposed in all of the Ir–Ir pairs at 5.42 Å and in none at 5.65 Å. The spins form alternating (100) layers, 5.2 Å apart.", "This is the lowest state found from nine collinear starts. The list's distances and energies, per Ir, are from rougher runs with fewer k-points, on the structure relaxed from parallel spins. With the full k-points, and relaxed only where that promised a gain, this state lies 4.7 meV per Ir below parallel spins. Relaxing this order promised next to no gain, so its structure is the one to which the parallel start relaxed. The list leaves out further states, from −1.6 up.", "The ground state's band edges weren't searched for again with spin–orbit coupling, so its gap with that may be too wide.", "Without a U, the gap in r²SCAN of a compound with moments on an open d shell can be several times too narrow."]}}